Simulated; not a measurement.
{"formula": "Sr2RuN3", "space_group": "C2/c", "property": "Mössbauer parameters", "of": {"nucleus": "99Ru"}, "method": {"name": "r²SCAN", "program": "dft", "known_error": "In our tests its isomer shifts missed 11 measured ones by 0.06 mm/s on average, of a range of 1.9."}, "notes": ["The parameters are for atoms at rest. Velocities are for the γ ray of 89.4 keV. The coupling is eQVzz, for the excited level's tabulated quadrupole moment Q of +231 mb (Stone, IAEA, INDC(NDS)-0833, 2021).", "The isomer shift is against Ru metal, from the density at the nucleus by a straight line that is fitted to the measured shifts of 11 sites. Four of those are complex ions, which we calculated in salts of our own choice. We haven't compared this nucleus's calculated couplings with measured ones."], "structure": {"cell": {"a": 5.525, "b": 11.149, "c": 12.483, "beta": 94.31}, "sites": [["Sr", "8f", 0.2207, 0.2018, 0.3571], ["Sr", "8f", 0.238, 0.1072, 0.9258], ["Ru", "8f", 0.2303, 0.4965, 0.8322], ["N", "4e", 0, 0.0022, 0.25], ["N", "4e", 0, 0.3972, 0.25], ["N", "8f", 0.1982, 0.3376, 0.8685], ["N", "8f", 0.2501, 0.0948, 0.5439]], "relaxed_in": "r²SCAN", "starting_structure": "a calculated one from the Materials Project"}, "values": {"sites": {"Ru": {"isomer_shift_mm_per_s": 0.19, "quadrupole_coupling_mm_per_s": 0.73, "Vzz_1e21_V_per_m2": 9.44, "asymmetry": 0.7, "Vzz_axis": "at 23° to its shortest bond (to N)"}}}, "ground_state": {"method": "r²SCAN", "program": "dft", "energy_above_hull_meV_per_atom": 56, "magnetic_order": "none"}, "notes_on_the_results": {"notes": ["By Löwdin's projections, Ru's d orbitals hold 6.58 electrons, and dxy + dx²−y² − (dxz + dyz)/2 − dz² is +0.26, with z along the axis of Vzz. These counts move charge from anions to cations, so they compare only between sites with like neighbours, and to about 0.03 electron. A positive imbalance makes Vzz more positive, but uneven p orbitals, which aren't counted, often outweigh it."]}, "run_times": {"this_property": ["r²SCAN single point with electric field gradients, 2 runs (24 atoms): 14 s (240 k-points) and 28 s (576 k-points) on 16 vCPUs (AMD EPYC).", "r²SCAN single point (24 atoms, 240 k-points): 48 s on 16 vCPUs (Intel Xeon).", "Together these used 24 vCPU-minutes."]}}